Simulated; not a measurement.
{"formula": "TlMnScSe3", "space_group": "Cmcm", "property": "magnetic ground state among collinear orders", "method": {"name": "r²SCAN+rVV10", "program": "dft", "known_error": "On insulators without a U in our tests, it told rightly whether a magnet has a net moment or is an antiferromagnet in 124 of 135, missed measured ordered moments by 0.4 μB on average, and gave an order to 9 of 22 that really have none. Its competing phases and elements may have used any of our builds. Put on one zero, their energies agreed within 0.13 meV per atom in nine of ten, but about one magnetic run in fifty ended in another state."}, "notes": ["The moments are spins alone, and a site's is that within a sphere whose radius is about 0.4 of its atom's shortest bond.", "The values with spin–orbit coupling rest on a further run, with no atom moved and the spins started along c. All the others leave it out.", "Without a U, the gap in r²SCAN+rVV10 of a compound with moments on an open d shell can be several times too narrow."], "caution": "Some of these results are doubtful; see the notes after them.", "values": {"magnetic_order": "antiferromagnetic", "kind_of_order_is_decided_in_this_method": true, "net_moment_μB_per_formula_unit": 0.0, "site_moments_μB": {"Mn": [4.03, -4.03]}, "with_spin_orbit": {"sizes_of_spin_moments_μB": {"Mn": 4.02}}, "without_it_on_the_same_k_points": {"sizes_of_spin_moments_μB": {"Mn": 4.03}}, "list_of_orders": [{"order": "the ground state's order (spins opposed in all of the Mn–Mn pairs at 3.98 Å, none at 5.47 Å and half at 7.40 Å)", "energy_meV_per_magnetic_atom": -101}, {"order": "spins opposed in all of the Mn–Mn pairs at 3.98 Å, half at 5.47 Å and half at 7.40 Å", "energy_meV_per_magnetic_atom": -86}, {"order": "spins opposed in all of the Mn–Mn pairs at 3.98 Å, all at 5.47 Å and half at 7.40 Å", "energy_meV_per_magnetic_atom": -70}, {"order": "spins opposed in none of the Mn–Mn pairs at 3.98 Å, all at 5.47 Å and all at 7.40 Å", "energy_meV_per_magnetic_atom": -61}, {"order": "parallel spins", "energy_meV_per_magnetic_atom": 0}]}, "structure": {"cell": {"a": 3.945, "b": 14.312, "c": 10.529}, "sites": [["Tl", "4c", 0, 0.2554, 0.25], ["Mn", "4c", 0, 0.5472, 0.25], ["Sc", "4a", 0, 0, 0], ["Se", "4c", 0, 0.9397, 0.25], ["Se", "8f", 0, 0.3718, 0.5446]], "relaxed_in": "r²SCAN+rVV10", "starting_structure": "a calculated one from the Alexandria database"}, "ground_state": {"method": "r²SCAN+rVV10", "program": "dft", "energy_above_hull_meV_per_atom": 30}, "notes_on_the_results": {"notes": ["By their coarse meshes of k-points, the list's energies can be several meV off.", "Spins are opposed in all of the Mn–Mn pairs at 3.95 Å and in none at 5.44 Å. The spins form alternating (110) layers, 3.8 Å apart.", "This is the lowest state found from nine collinear starts. The list's distances and energies, per Mn, are from rougher runs with fewer k-points, on the structure relaxed from parallel spins. With the two compared states relaxed and with the full k-points, this state lies 107 meV per Mn below parallel spins. The list leaves out further states, from −61 up."]}}